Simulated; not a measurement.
{"formula": "Zr2Ru12Si7", "space_group": "P-6", "property": "relaxed structure and formation energy", "method": {"name": "r²SCAN", "program": "dft", "known_error": "On alloys and other crystals with few anions or none in our tests, it missed measured formation enthalpies by 0.05 eV per atom and volumes by 1.5% on average. Its competing phases and elements may have used any of our builds. Put on one zero, their energies agreed within 0.13 meV per atom in nine of ten, but about one magnetic run in fifty ended in another state."}, "notes": ["A learned potential took the relaxation's first steps, and DFT finished it. No distortion of lower symmetry was looked for, except any that an order of spins or orbitals brings, so the crystal may be unstable against one.", "The hull is built from a list of measured and predicted phases of these elements, in the same method. Most of those were relaxed by a learned potential and then loosely by DFT, which in a few left the potential's cell as it was.", "In our tests the cohesive energies of 22 transition metals missed by 0.4 eV per atom on average, and a compound carries its elements' errors in proportion.", "The states at the Fermi level are averaged over about 0.1 eV.", "A label such as Zr1 counts that element's sites, in the structure's order.", "The formation energy is relative to ω-Zr (lower in r²SCAN than its usual form), hcp Ru and diamond Si.", "Our list of phases has no other structure of this formula, so none was compared."], "structure": {"cell": {"a": 9.446, "c": 3.887}, "sites": [["Zr", "1a", 0, 0, 0], ["Zr", "1d", "1/3", "2/3", 0.5], ["Ru", "3j", 0.0967, 0.3943, 0], ["Ru", "3j", 0.3872, 0.2107, 0], ["Ru", "3k", 0.0503, 0.7699, 0.5], ["Ru", "3k", 0.5548, 0.1223, 0.5], ["Si", "1e", "2/3", "1/3", 0], ["Si", "3j", 0.081, 0.6293, 0], ["Si", "3k", 0.2656, 0.0429, 0.5]], "relaxed_in": "r²SCAN", "before_relaxation": {"source": "a calculated one from the Alexandria database", "space_group": "P-6", "cell": {"a": 9.52, "c": 3.903}, "sites": [["Zr", "1a", 0, 0, 0], ["Zr", "1d", "1/3", "2/3", 0.5], ["Ru", "3j", 0.0976, 0.3939, 0], ["Ru", "3j", 0.387, 0.211, 0], ["Ru", "3k", 0.0504, 0.7696, 0.5], ["Ru", "3k", 0.5535, 0.1216, 0.5], ["Si", "1e", "2/3", "1/3", 0], ["Si", "3j", 0.0812, 0.6281, 0], ["Si", "3k", 0.2646, 0.0428, 0.5]]}}, "values": {"formation_energy_eV_per_atom": -0.583, "energy_above_hull_meV_per_atom": 70, "cohesive_energy_eV_per_atom": 6.28, "band_gap_eV": 0.0, "states_at_fermi_level_per_eV_per_atom": 0.77, "unenhanced_sommerfeld_coefficient_mJ_per_K2_per_mol_of_atoms": 1.82, "density_g_per_cm3": 8.8, "volume_Å3_per_atom": 14.3, "magnetic_order": "none", "dimensions_of_bonding": 3, "is_polar": false, "nearest_neighbours_Å": {"Ru–Si": 2.29, "Zr–Si": 2.96}, "neighbours": {"Zr1": "6 Si at 3.04 Å and 12 Ru (6 at 3.12, 3 at 3.17 and 3 at 3.36 Å)", "Zr2": "6 Si at 2.96 Å and 9 Ru (6 at 3.10 and 3 at 3.27 Å)", "Ru1": "4 Si (1 at 2.30, 1 at 2.36 and 2 at 2.45 Å), 5 Ru (1 at 2.59, 2 at 2.81 and 2 at 2.99 Å) and 3 Zr (2 at 3.10 and 1 at 3.36 Å)", "Ru2": "4 Si (1 at 2.29, 1 at 2.36 and 2 at 2.41 Å), 7 Ru at 2.59 to 2.88 Å and 1 Zr at 3.17 Å [distorted cuboctahedron]", "Ru3": "4 Si (1 at 2.35, 1 at 2.43 and 2 at 2.45 Å), 5 Ru (2 at 2.72, 1 at 2.76 and 2 at 2.81 Å) and 3 Zr (2 at 3.12 and 1 at 3.27 Å) [distorted cuboctahedron]", "Ru4": "5 Si (1 at 2.44, 2 at 2.60 and 2 at 2.71 Å) and 9 Ru at 2.76 to 2.99 Å", "Si1": "9 Ru (3 at 2.29 and 6 at 2.60 Å) [tricapped trigonal prism]", "Si2": "7 Ru at 2.30 to 2.71 Å and 2 Zr at 2.96 Å", "Si3": "7 Ru at 2.35 to 2.45 Å and 2 Zr at 3.04 Å"}, "shortest_distances_of_other_pairs_Å": {"Si–Si": 3.49, "Zr–Zr": 3.89}, "lowest_mixture_of_other_formulas": [{"formula": "ZrRu4Si2", "space_group": "Pnma", "share_of_atoms": 0.667, "formation_energy_eV_per_atom": -0.696, "structure_is_by_analogy": true}, {"formula": "RuSi", "space_group": "P2_13", "share_of_atoms": 0.286, "formation_energy_eV_per_atom": -0.66, "structure_is_from": "the Materials Project"}, {"formula": "Ru", "share_of_atoms": 0.048}], "energy_above_that_mixture_meV_per_atom": 70}, "notes_on_the_results": {"notes": ["The relaxed crystal is itself among the listed phases, one from Alexandria.", "No lower state came from starting with parallel or opposed spins."]}, "run_times": {"relaxation_and_ground_state": ["The learned potential PET-MAD, first guess at the structure, which DFT may not use (21 atoms): 15 s on 4 vCPUs (AMD EPYC).", "r²SCAN single point, 3 runs (21 atoms): from 24 s (160 k-points, light settings) to 39 s (54 k-points, spin-polarised) on 4 vCPUs (Intel Xeon), summing to 89 s.", "r²SCAN single point, 9 runs: from 13 s (21 atoms, 144 k-points, spin-polarised, light settings) to 2.6 min (42 atoms, 72 k-points, spin-polarised, light settings) on 16 vCPUs, summing to 5.6 min.", "r²SCAN relaxation (21 atoms, 160 k-points, 5 steps): 17 s on 16 vCPUs (AMD EPYC).", "r²SCAN single point with band energies (21 atoms, 250 k-points, bands at 113 k-points): 36 s on 16 vCPUs (Intel Xeon).", "Together these used 1.8 vCPU-hours."]}}